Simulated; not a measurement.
{"formula": "ScCoCuIn", "space_group": "F-43m", "property": "magnetocrystalline anisotropy and orbital moments", "method": {"name": "r²SCAN with spin–orbit coupling, in the projected form, by second variation, summed by tetrahedra", "program": "dft", "known_error": "On 20 ferromagnetic metals in our tests, given their measured structures and orders, it had the measured easy direction for 16 and the anisotropy constant within a factor of two for 10, but another order can reverse its sign. r²SCAN has no unique form for spins that can tilt. On 60 random magnets with small cells, in the DFT code but with smearing, older PAW data and coarser k-meshes, the spin–orbit part in its multicollinear form, which we trust less, differed from the projected form's by a median of 21%, and had the other sign for 6. In the projected form, second variation came within 10% of self-consistent runs for 56 of the 58 of those that had both."}, "notes": ["The anisotropy is for 0 K, and includes the dipolar energy. We haven't tested the orbital moments against measurements.", "The remaining notes are on the crystal's structure and ground state.", "r²SCAN puts the magnetic metals Cr, Fe and Co too low in energy beside many of their compounds, so one that has been made can seem unstable, most of all where that element is among its competing phases.", "r²SCAN can give a metal moments that are too large, or that the real one lacks, and can choose the wrong order."], "values": {"anisotropy_constant_MJ_per_m3": -0.06, "anisotropy_energy_meV_per_magnetic_atom": -0.024, "easy_plane_at_right_angles_to": "c", "direction_is_clear_of_the_k_point_error": true, "orbital_moments_μB": {"spins along c": {"Co": 0.068}, "spins along a": {"Co": 0.069}}}, "structure": {"cell": {"a": 6.35}, "sites": [["Sc", "4a", 0, 0, 0], ["Co", "4c", 0.25, 0.25, 0.25], ["Cu", "4d", 0.75, 0.75, 0.75], ["In", "4b", 0.5, 0.5, 0.5]], "relaxed_in": "r²SCAN", "starting_structure": "a calculated one from the Open Quantum Materials Database"}, "ground_state": {"method": "r²SCAN", "program": "dft", "energy_above_hull_meV_per_atom": 46, "magnetic_order": "antiferromagnetic"}, "notes_on_the_results": {"notes": ["In the calculated order, spins are opposed in 2/3 of the Co–Co pairs at 4.49 Å and in none at 6.35 Å. The real crystal's pattern can be another.", "Spin–orbit coupling is added to the collinear state by second variation. In r²SCAN the spin moments within atomic spheres are Co ±1.72 μB.", "The spins lie in the plane at right angles to c. Along c they cost 0.0240 meV per magnetic atom more, so K = −0.060 MJ/m³, to within about 0.010 from the k-points and how they are summed. The order has less symmetry than the crystal, and this is for the domain whose spins are reversed by the shortest step along [011] and kept by that along [110].", "In meV per magnetic atom, the energy along a less that along c is made of −0.0099 from spin–orbit coupling in second variation with smearing, −0.0078 from removing the smearing and −0.0063 from the dipolar fields between the atoms (without a sample's shape). Half the change in each element's spin–orbit energy is Sc +0.0020, Co −0.0200, Cu −0.0046, In +0.0125. That splits what two elements cause together equally between them, and would add up to the first part if second order were exact. The shares leave out what removing the smearing adds, so they are at best a rough guide to which element causes the anisotropy.", "Orbital moments are means over a site's atoms, projected on orthogonalised (Löwdin) atomic orbitals, in second variation, and positive where parallel to the atom's spin.", "The dipolar part is summed over the spin density of the run without spin–orbit coupling. It leaves out each atom's field on itself, taking an atom to be all the points that lie nearest to it.", "In its projected form, r²SCAN sees the spin density only along the direction that is being tested, so a tilt of the spins away from that direction has no exchange field.", "The finest k-mesh has 3,456 points. The directions' energies are summed on it by tetrahedra, which have no smearing but converge more slowly with the k-mesh. The density, the spin and orbital moments and the elements' shares have a Gaussian smearing of 0.1 eV. The PAW data and the cutoff, of 561 eV, are the defaults of the DFT code."]}, "run_times": {"this_property": ["r²SCAN single point (8 atoms, 432 k-points, spin-polarised): 39 s on 4 vCPUs (Intel Xeon).", "NumPy and SciPy, dipolar sum over the spin density: 4 s on 4 vCPUs (Intel Xeon).", "r²SCAN single point with force-theorem magnetic anisotropy, continued from the converged state (8 atoms, 432 k-points, 3,456-point k-mesh for the non-self-consistent bands, spin-polarised): 4.4 min on 4 vCPUs (Intel Xeon).", "Together these used 21 vCPU-minutes."]}}